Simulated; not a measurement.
{"material": "amorphous SiO₂/largely crystalline HfO₂ with an oxide layer of 50% Ge and 50% Lu", "family": "dipole layers between amorphous silica and largely crystalline hafnia", "design": {"dopant": "Ge", "codopant": "Lu", "share": 50}, "added_cations_1e14_per_cm2": {"Ge": 3.63, "Lu": 3.63}, "method": "Learned potentials made this structure. NEP89 quenched the two films, and PET-MAD relaxed them, and then, with every mass set to 25 u, melted the middle of the stack at 5000 K, held it at 3200 K for 4.5 ps, cooled it to 1400 K in 9 ps and then to 100 K, and relaxed it. r²SCAN at 500 eV (PAW, Γ point, dipole correction) then relaxed it for up to 12 steps, towards 0.12 eV/Å. Atoms tagged 0 stayed where the potentials put them, and those tagged 2 moved as one body. The undoped stacks' and crystalline oxides' values were calculated beforehand in the DFT code, with the same PAW files. A threshold shift is the vacuum step of a blank, which is the same stack with a layer of HfO₂, less this stack's.", "check_against_measurements": "This method missed its check: for six elements, differences between mean shifts were 0.32 V off, where 0.25 was allowed and predicting no change gives 0.44. That supports a large change's direction, and not its size. The other quantities are unchecked. No measured shift was compared for Ge. No measured shift was compared for Lu.", "limits": "There is no silicon channel, gate metal or fixed charge, and the layer was put at the interface by hand. The potentials have no explicit long-range electrostatics. PET-MAD's energies favour large dipoles more than r²SCAN's do, so it probably exaggerates differences between layers. The slab's free faces can set its gap. The melt's height is fixed by an assumed volume for each oxide, which the added thickness mostly repeats.", "note": "This is one small glass. Its step scatters from glass to glass by 0.6 to 1.2 V, depending on the layer, so only the mean of many is a prediction. A state's shares are as the DFT code divides it among the atoms, and another division would give other shares.", "zero_of_the_shifts": "The blank only adds HfO₂ to HfO₂, which should shift nothing, yet its vacuum step lies 0.26 ± 0.05 V from that of the stack with no layer, for an unknown cause. So the zero of these shifts is unsure by about that much, and those from the blank were mostly more negative than the measured ones. This layer's mean shift is negative from the blank and positive from the stack with no layer, so the calculation doesn't show which way it moves a threshold.", "threshold_shift_of_all_cells_V": {"mean": -0.124, "standard_error": 0.075, "cells": 124, "mean_from_the_stack_with_no_layer": 0.142}, "r2SCAN": {"vacuum_step_hafnia_less_silica_eV": -2.413, "slab_gap_eV": 3.865, "highest_filled_state_shares": {"Si": 0.03, "O": 0.95, "Hf": 0.0, "Ge": 0.0, "Lu": 0.02}, "lowest_empty_state_shares": {"Si": 0.0, "O": 0.4, "Hf": 0.6, "Ge": 0.0, "Lu": 0.0}, "threshold_shift_V": 1.04, "largest_force_left_eV_per_angstrom": 0.047, "dopants": {"Ge": {"effective_coordination_number": 3.96, "oxygen_bond_angstrom": 1.751, "share_of_its_oxygens_on_Si": 0.21, "share_of_its_oxygens_on_Hf": 0.5}, "Lu": {"effective_coordination_number": 5.56, "oxygen_bond_angstrom": 2.214, "share_of_its_oxygens_on_Si": 0.05, "share_of_its_oxygens_on_Hf": 0.86}}, "Si_O_Si_bridges": 45, "oxygens_on_one_Si": 6, "O_O_bonds": 0}, "structure_from_the_learned_potentials": {"cell_angstrom": [10.5, 10.5, 29.0], "elements": "Si Si Si O Si O Si O O O O Si Si Si Si O O Si O Si Si O O Si O Si O O Si O O Si O Si O Si Si O Si Si Si O O O O O O O O Si O O O O Si O O O O O O O O O O O O O O O O O O Hf Hf O O O O O O O O O Hf O O O O O O O O Hf O O O Hf O Hf O O Hf O Hf Hf Hf O O O Hf O O Hf Hf O O Hf O O Hf Hf O O O Hf Hf O O Hf Hf O Hf O O O O Hf Hf O O Hf O O Ge O Lu O Ge O O O Ge O Lu O O O O Ge O O O Lu Lu O", "tags": "1011110001110111010111011010011010000100011100000101010010010000010101112111121121112221222121112212112211222222221122221121211112112121121212211111111111111111111111", "positions_angstrom": [[0.355, 5.984, 12.964], [4.583, 10.281, 6.151], [6.091, 6.01, 11.124], [0.74, 1.105, 10.674], [8.05, 10.128, 13.061], [8.505, 4.106, 10.065], [7.96, 3.932, 8.537], [3.571, 0.845, 5.393], [2.392, 4.998, 7.655], [2.811, 10.016, 14.907], [5.833, 6.852, 9.736], [8.608, 7.56, 11.814], [2.43, 1.911, 5.91], [5.774, 1.795, 13.067], [4.754, 3.226, 10.473], [0.979, 9.166, 9.798], [4.439, 0.126, 7.754], [2.145, 4.848, 10.826], [9.932, 1.533, 7.409], [9.753, 3.954, 11.11], [9.706, 1.084, 11.111], [5.24, 6.352, 12.484], [4.771, 2.489, 8.932], [1.784, 10.394, 10.598], [5.725, 4.506, 10.635], [3.667, 1.329, 8.555], [2.915, 5.932, 9.849], [2.744, 3.464, 5.482], [8.448, 7.494, 6.708], [9.991, 7.315, 12.619], [3.043, 0.52, 9.8], [3.612, 7.319, 6.438], [1.763, 5.701, 12.155], [7.721, 10.218, 5.969], [0.664, 5.128, 5.789], [2.115, 6.365, 8.486], [6.062, 6.389, 8.176], [9.423, 2.51, 11.744], [2.249, 4.91, 6.03], [8.604, 1.15, 8.263], [9.87, 1.815, 5.805], [3.235, 3.634, 10.916], [6.475, 5.754, 15.238], [9.131, 8.123, 10.395], [9.361, 3.34, 5.468], [0.924, 1.578, 5.341], [7.606, 2.42, 8.078], [9.434, 7.773, 7.986], [8.337, 8.736, 5.667], [10.328, 8.021, 9.33], [4.711, 6.505, 7.316], [5.348, 2.208, 11.554], [7.852, 10.403, 7.582], [9.371, 10.465, 12.189], [9.651, 4.77, 6.212], [9.295, 4.494, 7.784], [0.686, 6.658, 9.197], [6.132, 10.405, 5.624], [3.072, 6.178, 5.382], [9.808, 4.841, 12.455], [4.128, 8.732, 5.852], [7.008, 7.414, 7.402], [8.808, 6.131, 5.877], [6.715, 4.896, 8.166], [2.352, 7.602, 7.448], [7.118, 6.781, 17.842], [8.712, 0.802, 5.226], [2.346, 10.161, 12.131], [2.51, 1.845, 7.537], [8.83, 0.797, 9.789], [7.64, 6.278, 11.546], [0.72, 4.132, 10.388], [8.603, 1.512, 23.701], [3.197, 6.712, 19.622], [8.263, 10.236, 19.704], [1.933, 8.245, 19.713], [0.763, 6.056, 14.487], [8.573, 3.263, 21.746], [4.337, 3.318, 18.003], [6.528, 2.882, 14.025], [0.919, 8.498, 23.774], [1.441, 10.418, 18.732], [6.933, 3.444, 17.678], [9.654, 1.353, 20.083], [4.728, 5.0, 22.23], [8.607, 8.505, 23.71], [8.57, 10.252, 21.754], [2.117, 5.255, 18.862], [5.848, 3.254, 21.934], [3.358, 1.505, 23.713], [8.576, 6.763, 21.745], [4.072, 1.449, 19.94], [0.603, 6.757, 21.945], [3.154, 3.373, 19.547], [3.942, 4.695, 14.571], [9.728, 4.93, 20.037], [3.359, 8.496, 23.701], [7.317, 6.754, 23.327], [1.422, 2.761, 18.911], [9.983, 5.009, 22.232], [4.388, 1.274, 13.747], [7.231, 8.351, 19.876], [7.312, 3.258, 23.327], [3.324, 6.734, 21.753], [8.494, 6.698, 19.625], [3.15, 10.104, 19.656], [9.983, 8.504, 22.243], [3.318, 10.257, 21.756], [3.319, 3.245, 21.747], [3.357, 4.992, 23.707], [9.984, 1.506, 22.239], [0.917, 1.507, 23.769], [0.914, 5.006, 23.765], [7.315, 10.256, 23.335], [5.79, 8.423, 18.412], [9.749, 8.583, 20.08], [0.596, 3.256, 21.948], [2.068, 10.252, 23.344], [6.168, 8.502, 23.758], [0.597, 10.254, 21.961], [8.225, 3.288, 19.602], [7.739, 3.135, 15.631], [6.162, 5.005, 23.756], [4.503, 8.521, 20.106], [8.604, 5.013, 23.697], [0.498, 8.542, 18.293], [3.639, 8.809, 16.127], [8.463, 10.303, 14.581], [5.862, 8.863, 16.309], [2.067, 6.748, 23.337], [7.724, 9.826, 16.299], [4.42, 6.89, 18.008], [4.727, 1.506, 22.236], [4.146, 9.874, 17.92], [6.165, 1.511, 23.76], [7.107, 1.615, 19.755], [7.202, 5.054, 19.785], [4.735, 8.5, 22.234], [0.179, 1.4, 18.206], [5.843, 10.255, 21.95], [1.27, 3.893, 16.151], [2.067, 3.252, 23.335], [5.849, 6.75, 21.936], [4.42, 5.029, 20.112], [5.016, 5.982, 14.191], [6.82, 10.168, 18.251], [2.392, 5.67, 15.583], [9.38, 10.038, 17.879], [0.667, 2.486, 15.212], [8.543, 7.987, 15.858], [7.098, 1.321, 16.302], [1.62, 1.97, 13.809], [7.859, 6.466, 16.172], [9.961, 6.806, 18.171], [5.692, 5.035, 18.265], [6.766, 0.544, 12.766], [7.681, 8.606, 12.626], [8.75, 4.995, 16.319], [1.966, 7.936, 16.928], [2.759, 0.638, 13.572], [9.474, 2.731, 14.86], [0.689, 1.164, 16.333], [9.41, 2.989, 17.988], [5.78, 1.627, 18.036], [0.19, 4.709, 17.94], [3.963, 7.237, 14.941]]}, "structure_after_r2SCAN": {"cell_angstrom": [10.5, 10.5, 29.0], "elements": "Si Si Si O Si O Si O O O O Si Si Si Si O O Si O Si Si O O Si O Si O O Si O O Si O Si O Si Si O Si Si Si O O O O O O O O Si O O O O Si O O O O O O O O O O O O O O O O O O Hf Hf O O O O O O O O O Hf O O O O O O O O Hf O O O Hf O Hf O O Hf O Hf Hf Hf O O O Hf O O Hf Hf O O Hf O O Hf Hf O O O Hf Hf O O Hf Hf O Hf O O O O Hf Hf O O Hf O O Ge O Lu O Ge O O O Ge O Lu O O O O Ge O O O Lu Lu O", "tags": "1011110001110111010111011010011010000100011100000101010010010000010101112111121121112221222121112212112211222222221122221121211112112121121212211111111111111111111111", "positions_angstrom": [[0.252, 5.832, 13.03], [4.583, 10.281, 6.151], [6.032, 5.835, 11.104], [0.718, 0.917, 10.713], [7.938, 9.889, 12.961], [8.52, 4.035, 10.055], [7.96, 3.932, 8.537], [3.571, 0.845, 5.393], [2.392, 4.998, 7.655], [2.564, 9.511, 14.696], [5.804, 6.752, 9.76], [8.55, 7.335, 11.824], [2.43, 1.911, 5.91], [5.551, 1.449, 12.988], [4.711, 3.148, 10.478], [0.936, 9.075, 9.625], [4.439, 0.126, 7.754], [2.112, 4.856, 10.843], [9.932, 1.533, 7.409], [9.762, 3.845, 11.078], [9.68, 0.959, 11.124], [5.031, 6.039, 12.394], [4.771, 2.489, 8.932], [1.756, 10.235, 10.462], [5.8, 4.317, 10.604], [3.667, 1.329, 8.555], [2.878, 5.964, 9.881], [2.744, 3.464, 5.482], [8.448, 7.494, 6.708], [9.839, 7.167, 12.803], [3.001, 0.499, 9.767], [3.612, 7.319, 6.438], [1.664, 5.685, 12.179], [7.721, 10.218, 5.969], [0.664, 5.128, 5.789], [2.115, 6.365, 8.486], [6.062, 6.389, 8.176], [9.46, 2.405, 11.727], [2.249, 4.91, 6.03], [8.604, 1.15, 8.263], [9.87, 1.815, 5.805], [3.239, 3.676, 10.94], [5.944, 5.154, 15.07], [9.202, 7.841, 10.446], [9.361, 3.34, 5.468], [0.924, 1.578, 5.341], [7.606, 2.42, 8.078], [9.434, 7.773, 7.986], [8.337, 8.736, 5.667], [10.318, 7.894, 9.309], [4.711, 6.505, 7.316], [5.166, 2.039, 11.542], [7.852, 10.403, 7.582], [9.287, 10.357, 12.209], [9.651, 4.77, 6.212], [9.295, 4.494, 7.784], [0.649, 6.531, 9.132], [6.132, 10.405, 5.624], [3.072, 6.178, 5.382], [9.74, 4.728, 12.415], [4.128, 8.732, 5.852], [7.008, 7.414, 7.402], [8.808, 6.131, 5.877], [6.715, 4.896, 8.166], [2.352, 7.602, 7.448], [6.626, 5.894, 17.589], [8.712, 0.802, 5.226], [2.306, 9.733, 11.917], [2.51, 1.845, 7.537], [8.819, 0.74, 9.782], [7.553, 6.07, 11.61], [0.733, 4.069, 10.387], [7.987, 0.542, 23.402], [2.649, 5.795, 19.296], [7.762, 9.306, 19.41], [1.369, 7.305, 19.449], [0.571, 5.654, 14.566], [7.957, 2.293, 21.448], [3.789, 2.371, 17.7], [6.213, 2.46, 14.072], [0.302, 7.528, 23.476], [0.89, 9.534, 18.539], [6.412, 2.506, 17.507], [9.095, 0.447, 19.781], [4.112, 4.031, 21.932], [7.991, 7.535, 23.412], [7.954, 9.282, 21.456], [1.634, 4.421, 18.326], [5.231, 2.284, 21.636], [2.741, 0.535, 23.414], [7.96, 5.793, 21.447], [3.483, 0.525, 19.68], [-0.013, 5.787, 21.647], [2.603, 2.422, 19.231], [3.551, 4.072, 14.354], [9.153, 3.964, 19.722], [2.743, 7.526, 23.402], [6.701, 5.784, 23.028], [0.804, 1.954, 18.669], [9.367, 4.039, 21.934], [4.204, 0.774, 13.592], [6.666, 7.418, 19.617], [6.696, 2.288, 23.028], [2.708, 5.764, 21.454], [7.943, 5.772, 19.335], [2.604, 9.153, 19.376], [9.367, 7.534, 21.945], [2.702, 9.288, 21.458], [2.702, 2.275, 21.448], [2.741, 4.022, 23.408], [9.368, 0.536, 21.94], [0.3, 0.537, 23.471], [0.298, 4.036, 23.466], [6.699, 9.286, 23.036], [5.285, 7.511, 18.12], [9.178, 7.659, 19.79], [-0.021, 2.286, 21.65], [1.452, 9.282, 23.046], [5.552, 7.532, 23.46], [-0.02, 9.284, 21.662], [7.657, 2.337, 19.291], [7.452, 2.232, 15.592], [5.546, 4.035, 23.458], [3.942, 7.548, 19.791], [7.988, 4.043, 23.399], [-0.02, 7.651, 17.987], [3.193, 8.143, 15.841], [8.258, 9.708, 14.514], [5.367, 8.033, 16.034], [1.451, 5.778, 23.039], [7.259, 8.99, 16.009], [3.899, 5.959, 17.675], [4.11, 0.536, 21.938], [3.718, 9.084, 17.698], [5.548, 0.541, 23.461], [6.544, 0.659, 19.485], [6.632, 4.13, 19.521], [4.119, 7.53, 21.936], [-0.315, 0.502, 17.893], [5.226, 9.285, 21.652], [0.836, 3.183, 15.889], [1.451, 2.282, 23.037], [5.233, 5.78, 21.638], [3.811, 4.079, 19.805], [4.575, 5.404, 13.961], [6.372, 9.217, 17.959], [2.116, 4.94, 15.65], [8.914, 9.178, 17.57], [0.339, 1.755, 14.966], [8.104, 7.163, 15.619], [6.542, 0.435, 16.061], [1.39, 1.409, 13.606], [7.384, 5.655, 15.92], [9.467, 5.911, 17.919], [5.155, 4.107, 17.975], [6.674, 0.329, 12.683], [7.527, 8.444, 12.379], [8.248, 4.166, 16.15], [1.544, 7.277, 16.727], [2.596, 0.15, 13.386], [9.136, 1.916, 14.653], [0.434, 0.438, 16.107], [8.836, 2.018, 17.588], [5.211, 0.651, 17.763], [-0.368, 3.816, 17.627], [3.464, 6.597, 14.682]]}, "run_times": ["melt and quench of 2 cells with the learned potential PET-MAD, 64 runs (166 atoms): 2,081 to 5,269 s each on 4 vCPUs (AMD EPYC, Intel Xeon).", "r²SCAN relaxation, 128 runs (166 atoms): 111 to 739 s each on 16 vCPUs (AMD EPYC, Intel Xeon).", "HSE06 single point, 4 runs (166 atoms): 415 to 2,049 s each on 16 vCPUs (AMD EPYC, Intel Xeon)."]}